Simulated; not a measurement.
{"formula": "Mn2Al3Si3O11(OH)3", "space_group": "P2_1/m", "property": "relaxed structure and ground state", "method": {"name": "optB88-vdW", "program": "VASP 6.6.1", "in_general": "The crystal is relaxed with density functional theory in VASP, a plane-wave PAW code, using optB88-vdW, a nonlocal van der Waals functional, with spin. DFT starts from a learned potential's guess (PET-MAD or PET-OMat) where that lies near the starting structure, and from the starting structure too where the guess goes far. A few collinear magnetic orders are tried wherever a moment survives, and the relaxation keeps the starting symmetry unless such an order lowers it. All this is at 0 K, for perfectly ordered crystals, without zero-point energy, spin–orbit coupling or a Hubbard U. VASP gives the energies, forces and stresses, and our own optimiser moves the atoms and the cell, with the stress corrected for the finite cutoff.", "caveats": ["This functional's exchange is a GGA's, which makes a magnetic insulator's gap far too narrow, or closes it. In our test rev-vdW-DF2 gave NiCl₂ 1.0 eV, where HSE06 gave 4.2.", "This is ideal sursassite. The mineral also holds some Ca, Mg and Fe."]}, "notes": ["This functional's exchange is a GGA's, which makes a magnetic insulator's gap far too narrow, or closes it. In our test rev-vdW-DF2 gave NiCl₂ 1.0 eV, where HSE06 gave 4.2."], "values": {"volume_Å3_per_atom": 9.24, "density_g_per_cm3": 3.61, "formation_energy_eV_per_atom": -2.524, "band_gap_eV": 2.32, "least_direct_gap_eV": 2.32, "magnetic_order": "antiferromagnetic", "net_spin_moment_μB_per_formula_unit": 0.0, "largest_atomic_spin_moment_μB": 4.17}, "structure": {"cell": {"a": 8.691, "b": 5.784, "c": 9.726, "beta": 109.1}, "sites": [["Mn", "2e", 0.2479, 0.25, 0.3278], ["Mn", "2e", 0.3341, 0.25, 0.6881], ["Al", "2a", 0, 0, 0], ["Al", "2b", 0.5, 0, 0], ["Al", "2c", 0, 0, 0.5], ["H", "2e", 0.0541, 0.25, 0.7338], ["H", "2e", 0.2091, 0.25, 0.9691], ["H", "2e", 0.4464, 0.25, 0.1768], ["Si", "2e", 0.6555, 0.25, 0.4876], ["Si", "2e", 0.7066, 0.25, 0.8052], ["Si", "2e", 0.807, 0.25, 0.1946], ["O", "2e", 0.0592, 0.25, 0.6317], ["O", "2e", 0.0886, 0.25, 0.9236], ["O", "2e", 0.4114, 0.25, 0.067], ["O", "2e", 0.4918, 0.25, 0.3499], ["O", "2e", 0.5718, 0.25, 0.8935], ["O", "2e", 0.5887, 0.25, 0.6315], ["O", "2e", 0.9115, 0.25, 0.0812], ["O", "2e", 0.9504, 0.25, 0.3605], ["O", "4f", 0.1849, 0.5153, 0.1694], ["O", "4f", 0.2288, 0.5128, 0.5005], ["O", "4f", 0.3091, 0.5214, 0.8315]], "relaxed_in": "optB88-vdW", "starting_structure": "a measured one from the Crystallography Open Database", "before_relaxation": {"space_group": "P2_1/m", "cell": {"a": 8.709, "b": 5.794, "c": 9.779, "beta": 108.95}, "sites": [["Mn", "2e", 0.2283, 0.25, 0.3252], ["Mn", "2e", 0.33, 0.25, 0.6869], ["Al", "2a", 0, 0, 0], ["Al", "2b", 0.5, 0, 0], ["Al", "2c", 0, 0, 0.5], ["H", "2e", 0.06, 0.25, 0.731], ["H", "2e", 0.2068, 0.25, 0.966], ["H", "2e", 0.44, 0.25, 0.176], ["Si", "2e", 0.6545, 0.25, 0.4941], ["Si", "2e", 0.7065, 0.25, 0.8067], ["Si", "2e", 0.8072, 0.25, 0.1917], ["O", "2e", 0.0627, 0.25, 0.631], ["O", "2e", 0.0879, 0.25, 0.9272], ["O", "2e", 0.4152, 0.25, 0.0706], ["O", "2e", 0.4888, 0.25, 0.3565], ["O", "2e", 0.5714, 0.25, 0.8935], ["O", "2e", 0.5893, 0.25, 0.6366], ["O", "2e", 0.9141, 0.25, 0.0807], ["O", "2e", 0.9487, 0.25, 0.3515], ["O", "4f", 0.1858, 0.5177, 0.1668], ["O", "4f", 0.2399, 0.5132, 0.4995], ["O", "4f", 0.3093, 0.5246, 0.837]]}}, "measured": ["The calculation began from the structure of COD 9013690 (Nagashima et al., American Mineralogist, 2009, doi:10.2138/am.2009.3223)."], "notes_on_the_results": {"notes": ["Relaxed Mn₂Al₃Si₃O₁₁(OH)₃: space group P2_1/m, 50 atoms in the primitive cell, 9.24 Å³ per atom, 3.61 g/cm³", "Neighbours: Mn1 has 6 O (5 at 2.06 to 2.31 and 1 at 2.71 Å) [MnO₆ octahedron, uneven bonds, angles 67 to 104°; 3 more O at 3.12 to 3.19 Å]. Mn2 has 7 O at 2.16 to 2.45 Å. Al1 and Al2 have 6 O at 1.85 to 1.99 Å [AlO₆ octahedron, angles 82 to 98°]. Al3 has 6 O (2 at 1.89, 2 at 1.93 and 2 at 1.99 Å) [AlO₆ octahedron, angles 81 to 99°]. H1 has 1 O at 1.01 Å, and faces 1 O at 1.77 Å (O–H···O 168°). H2 and H3 have 1 O at 0.99 to 1.01 Å, and face 1 O at 1.60 to 1.70 Å (O–H···O 173 to 177°). Si1, Si2 and Si3 have 4 O at 1.60 to 1.69 Å [SiO₄ tetrahedron, angles 103 to 114°]. O1 has 1 H at 1.01 Å, 2 Al at 1.89 Å (Al–O–Al 100°) and 1 Mn at 2.27 Å. O2 and O3 have 1 H at 0.99 to 1.01 Å and 2 Al at 1.85 to 1.90 Å (Al–O–Al 99 to 103°). O4 has 1 H at 1.60 Å on another atom, 1 Si at 1.60 Å and 1 Mn at 2.06 Å (Si–O–Mn 134°). O5 has 1 Si at 1.66 Å, 2 Al at 1.99 Å and 1 Mn at 2.36 Å. O6 has 2 Si at 1.66 and 1.68 Å (125° apart) and 1 Mn at 2.45 Å. O7 has 1 Si at 1.64 Å and 2 Al at 1.92 Å. O8 has 1 Si at 1.69 Å, 2 Al at 1.93 Å and 1 Mn at 2.71 Å. O9 and O11 have 1 Si at 1.62 to 1.63 Å, 1 Al at 1.89 to 1.92 Å and 1 Mn at 2.12 to 2.16 Å. O10 has 1 Si at 1.68 Å, 1 Al at 1.99 Å (Si–O–Al 127°) and 2 Mn at 2.31 and 2.32 Å. The shortest Al–Al distance is 2.89 Å, Si–Si 2.97 Å, Al–Si 3.00 Å, Mn–Si 3.06 Å, Mn–Al 3.22 Å and Mn–Mn 3.34 Å.", "Formation energy: −2.524 eV per atom, from antiferromagnetic γ-Mn (space group I4/mmm, not its usual form), fcc Al (space group Fm-3m), H₂ molecules, Si (space group Fd-3m) and O₂ molecules.", "Magnetism: antiferromagnetic, with no net moment. Spins are opposed in all of the Mn1–Mn2 pairs at 3.34 Å and in none at 4.69 Å. The spins form alternating (001) layers, 3.3 to 5.9 Å apart. The moments within atomic spheres, whose radii are about 0.4 of each atom's shortest bond and so grow with it, are Mn1 ±4.05, Mn2 ±4.17, O4 ±0.05, O9 ±0.03, O11 ±0.04 μB. A doubled cell would be over our limit of 80 atoms, so spins that are one cell apart were parallel in every start.", "This is the lowest state found from four collinear starts. On the structure relaxed from parallel spins, rougher runs with fewer k-points give the states these energies in meV per Mn, by the share of Mn1–Mn2 pairs that are opposed: this order (all at 3.34 Å and none at 4.69 Å), −9.3; all at 3.34 Å and all at 4.69 Å, −7.6; none at 3.34 Å and all at 4.69 Å, −4.2; parallel, 0. With the full k-points, and relaxed only where that promised a gain, this state lies 9.3 meV per Mn below parallel spins. Relaxing this order promised next to no gain, so its structure is the one to which the parallel start relaxed.", "Band gap (optB88-vdW): 2.32 eV, direct, at the zone-boundary point k = (0.5, 0, 0). The conduction bands are as low at the zone-boundary point k = (0.5, 0.5, 0), to within 0.01 eV. Here k is in the reciprocal axes of the conventional cell."]}, "run_times": {"this_calculation": ["The learned potential PET-OMat, first guess at the structure, which DFT may not use (50 atoms): 17 s on 4 vCPUs (AMD EPYC).", "VASP, optB88-vdW single point, 8 runs (50 atoms, spin-polarised): from 2.8 min (12 k-points, light settings) to 15 min (48 k-points) on 32 vCPUs, summing to 56 min.", "The learned potential PET-OMat, finite-difference Hessian to precondition DFT's relaxation (50 atoms): 20 s on 4 vCPUs (AMD EPYC).", "VASP, optB88-vdW relaxation (50 atoms, 12 k-points, spin-polarised, 4 steps): 68 min on 32 vCPUs (AMD EPYC).", "VASP, optB88-vdW single point with band energies (50 atoms, 48 k-points, bands at 107 k-points, spin-polarised): 40 min on 32 vCPUs (Intel Xeon).", "Together these used 87 vCPU-hours."]}}